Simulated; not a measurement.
{"formula": "K2TiAt6", "space_group": "Fm-3m", "property": "spin–orbit splittings at the band edges", "method": {"name": "r²SCAN with spin–orbit coupling", "program": "dft", "known_error": "In our tests on 11 semiconductors with no atom heavier than tellurium, r²SCAN's split-off energies were typically 5% under the measured ones (in Carrier and Wei, arXiv:cond-mat/0403409), while its gaps are usually too narrow, and its spin splittings have had only one test against measurement (Sakano et al., arXiv:1205.3005)."}, "notes": ["The bands, and so the gap, were made self-consistent with spin–orbit coupling, with no atom moved.", "The crystal has an inversion, which with time reversal keeps every level twofold, so no band's spins are split.", "The remaining notes are on the crystal's structure and ground state.", "Nearly all the compounds of At from which the hull is built are copies of like elements' compounds, so a missing competing phase is likelier than usual.", "Spin–orbit coupling, left out unless a result names it, is strong in At. In our r²SCAN tests it raised four astatides' formation energies by 0.2 eV per At atom, lowered KAtF₄'s by as much, and narrowed the astatides' gaps by up to 0.9 eV.", "The ground state's two gaps alone don't show whether spin–orbit coupling has inverted the bands.", "With spin–orbit coupling a gap in r²SCAN+rVV10 is usually too narrow, unless the bands are inverted, so it needn't be nearer the real one than the gap without."], "caution": "Some of these results are doubtful; see the notes after them.", "structure": {"cell": {"a": 11.522}, "sites": [["K", "8c", 0.25, 0.25, 0.25], ["Ti", "4a", 0, 0, 0], ["At", "24e", 0.2472, 0, 0]], "relaxed_in": "r²SCAN+rVV10", "starting_structure": "a guess, made by putting other elements into another crystal's structure, with its cell estimated from like compounds, by learned potentials and a fit to DFT's volumes"}, "values": {"r²SCAN_gap_without_the_coupling_eV": 0.67, "r²SCAN_gap_with_the_coupling_eV": 0.43, "valence_top_at": "Γ", "conduction_bottom_at": "X", "valence_spin_splitting_meV": 0, "valence_spin_splitting_coefficient_α_eV_Å": 0, "conduction_spin_splitting_meV": 0, "conduction_spin_splitting_coefficient_α_eV_Å": 0}, "ground_state": {"method": "r²SCAN+rVV10", "program": "dft", "energy_above_hull_meV_per_atom": 31, "magnetic_order": "none"}, "notes_on_the_results": {"notes": ["In so narrow a gap the coupling may have inverted the bands, which this calculation doesn't check.", "Without the coupling, the valence edge at Γ is a threefold level. With it, the second pair of levels there lies under 1 meV lower than the first, and the third 108 meV lower. The closest fit to one threefold level has a split-off energy of 108 meV. That doesn't count as a value, since without the coupling another level lies 358 meV lower, and the coupling here may be strong enough to mingle the two.", "Without the coupling, the conduction edge isn't a threefold level that lies clear of the other bands, so it gets no split-off energy.", "The remaining notes are on the crystal's structure and ground state.", "At its size, the gap in r²SCAN+rVV10 is typically 20 to 40% too narrow, by our tests, and can be under half the real one."]}, "run_times": {"this_property": ["r²SCAN single point, 2 runs (9 atoms): 11 s (3×3×3 k-mesh) and 22 s (5×5×5 k-mesh) on 4 vCPUs (Intel Xeon).", "r²SCAN single point with band energies, 2 runs (9 atoms, 4×4×4 k-mesh): 17 s (bands at 11 k-points) and 45 s (bands at 33 k-points) on 4 vCPUs (Intel Xeon).", "r²SCAN+SOC single point with band energies (9 atoms, 4×4×4 k-mesh, with a search for the band edges over many further k-points): 3.0 min on 16 vCPUs (Intel Xeon).", "Together these used 54 vCPU-minutes."]}}